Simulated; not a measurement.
{"formula": "Ca2Pt7ZnP3", "space_group": "I-4m2", "property": "relaxed structure and formation energy", "method": {"name": "r²SCAN", "program": "our DFT code", "known_error": "On compounds other than oxides and halides in our tests, it missed measured formation enthalpies by 0.06 eV per atom and volumes by 1.6% on average. Its competing phases and elements may have used any of our builds. Put on one zero, their energies agreed within 0.13 meV per atom in nine of ten, but about one magnetic run in fifty ended in another state."}, "notes": ["A learned potential took the relaxation's first steps, and DFT finished it. No distortion of lower symmetry was looked for, except any that an order of spins or orbitals brings, so the crystal may be unstable against one.", "The values with spin–orbit coupling rest on a further run, with no atom moved. All the others leave it out. In our tests on six compounds, our DFT code and VASP differed by 0.01 eV per atom on average in the coupling's effect on the formation energy.", "The hull is built from a list of measured and predicted phases of these elements, in the same method. Most of those were relaxed by a learned potential and then loosely by DFT, which in a few left the potential's cell as it was.", "In our tests the cohesive energies of 22 transition metals missed by 0.4 eV per atom on average, and a compound carries its elements' errors in proportion.", "The states at the Fermi level are averaged over about 0.1 eV.", "A label such as Pt1 counts that element's sites, in the structure's order.", "Our list of phases has no other structure of this formula, so none was compared."], "values": {"formation_energy_eV_per_atom": -0.934, "energy_above_hull_meV_per_atom": 0, "cohesive_energy_eV_per_atom": 5.21, "band_gap_eV": 0.0, "states_at_fermi_level_per_eV_per_atom": 0.29, "unenhanced_sommerfeld_coefficient_mJ_per_K2_per_mol_of_atoms": 0.69, "density_g_per_cm3": 12.3, "volume_Å3_per_atom": 16.66, "magnetic_order": "none", "formation_energy_with_spin_orbit_eV_per_atom": -0.904, "band_gap_with_spin_orbit_eV": 0.0, "states_at_fermi_level_with_spin_orbit_per_eV_per_atom": 0.28, "dimensions_of_bonding": 3, "is_polar": false, "nearest_neighbours_Å": {"Pt–P": 2.28, "Pt–Pt": 2.8, "Pt–Zn": 2.8, "Ca–P": 3.04}, "neighbours": {"Ca": "6 P (2 at 3.04 and 4 at 3.07 Å) and 4 Pt at 3.06 Å [CaP₆ trigonal prism]", "Pt1": "8 Pt (4 at 2.80 and 4 at 2.83 Å) and 4 Zn at 2.84 Å [cuboctahedron]", "Pt2": "3 P (1 at 2.28 and 2 at 2.32 Å) [PtP₃ trigonal plane]", "Pt3 and Pt4": "2 P at 2.38 to 2.41 Å (113 to 115° apart), 6 Pt at 2.80 to 2.84 Å and 2 Zn at 2.80 to 2.83 Å", "Zn": "12 Pt (4 at 2.80, 4 at 2.83 and 4 at 2.84 Å) [cuboctahedron]", "P1": "4 Pt at 2.32 Å and 4 Ca at 3.04 Å", "P2": "5 Pt (1 at 2.28, 2 at 2.38 and 2 at 2.41 Å) and 4 Ca at 3.07 Å"}, "lowest_mixture_of_other_formulas": [{"formula": "CaPt3P", "space_group": "P4/nmm", "share_of_atoms": 0.654, "formation_energy_eV_per_atom": -0.967, "structure_is_by_analogy": true}, {"formula": "CaPt4P6", "space_group": "C2/c", "share_of_atoms": 0.169, "formation_energy_eV_per_atom": -0.937, "structure_is_by_analogy": true}, {"formula": "PtZn", "space_group": "P4/mmm", "share_of_atoms": 0.154, "formation_energy_eV_per_atom": -0.632, "structure_is_from": "the Materials Project"}, {"formula": "CaPtP", "space_group": "Pmc2_1", "share_of_atoms": 0.023, "formation_energy_eV_per_atom": -1.29, "structure_is_from": "the Materials Project"}], "energy_above_that_mixture_meV_per_atom": -16}, "structure": {"cell": {"a": 4.02, "c": 26.803}, "sites": [["Ca", "4e", 0, 0, 0.335], ["Pt", "2a", 0, 0, 0], ["Pt", "4e", 0, 0, 0.2072], ["Pt", "4f", 0, 0.5, 0.0726], ["Pt", "4f", 0, 0.5, 0.5743], ["Zn", "2b", 0, 0, 0.5], ["P", "2c", 0, 0.5, 0.25], ["P", "4e", 0, 0, 0.122]], "relaxed_in": "r²SCAN", "before_relaxation": {"source": "a calculated one, made by putting other elements into a structure from the Materials Project or the Crystallography Open Database and relaxing it with the learned potential PET-OMat", "space_group": "I-4m2", "cell": {"a": 4.072, "c": 26.804}, "sites": [["Ca", "4e", 0, 0, 0.3347], ["Pt", "2a", 0, 0, 0], ["Pt", "4e", 0, 0, 0.2077], ["Pt", "4f", 0, 0.5, 0.0731], ["Pt", "4f", 0, 0.5, 0.574], ["Zn", "2b", 0, 0, 0.5], ["P", "2c", 0, 0.5, 0.25], ["P", "4e", 0, 0, 0.121]]}}, "notes_on_the_results": {"notes": ["Through its 6 P, Ca shares faces with 2 Ca, edges with 2 Ca and 9 Pt, and corners with 8 Ca (Ca–P–Ca 124 to 136°) and 10 Pt. Through its 3 P, Pt2 shares edges with 5 Ca, and corners with 2 Ca and 10 Pt (Pt–P–Pt 104 to 123°). Through their 2 P, Pt3 and Pt4 each share edges with 2 Ca, and corners with 4 Ca and 8 Pt (Pt–P–Pt 73 to 123°). That count leaves out Zn.", "The formation energy is relative to fcc Ca, fcc Pt, hcp Zn and black P (measured enthalpies usually start from red P or else from white P, which lies higher).", "The relaxed crystal is itself among the listed phases, one built by analogy with a form of Eu₂Pt₇ZnP₃.", "No lower state came from starting with parallel spins."]}, "run_times": {"relaxation_and_ground_state": ["The learned potential PET-MAD, first guess at the structure, which DFT may not use (13 atoms): 14 s on 4 vCPUs (AMD EPYC).", "Our DFT code, r²SCAN single point, 5 runs (13 atoms): from 14 s (49 k-points, spin-polarised) to 40 s (400 k-points) on 4 vCPUs (AMD EPYC), summing to 1.9 min.", "Our DFT code, r²SCAN relaxation (13 atoms, 243 k-points, 5 steps): 14 s on 16 vCPUs (AMD EPYC).", "Our DFT code, r²SCAN single point with band energies (13 atoms, 200 k-points, bands at 106 k-points): 19 s on 16 vCPUs (AMD EPYC).", "Our DFT code, r²SCAN single point with density of states (13 atoms, 147 k-points, 1,176-point k-mesh for the density of states): 13 s on 16 vCPUs (AMD EPYC).", "Our DFT code, r²SCAN+SOC single point with density of states (13 atoms, 147 k-points, 1,176-point k-mesh for the density of states): 44 s on 16 vCPUs (AMD EPYC).", "Together these used 33 vCPU-minutes."]}}